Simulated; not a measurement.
{"formula": "Y3Mg3IrCuZn", "space_group": "P-6", "property": "Bader charges", "method": {"name": "r²SCAN, with Bader's analysis of the density", "program": "our DFT code", "known_error": "In our tests on over 100 crystals, our DFT code's and VASP's mean charges of an element differed by 0.01 e in the median, and by about 0.3 e at most, in perchlorates, where our DFT code's match a calculation with all the electrons."}, "notes": ["A Bader charge is not an oxidation state: in a salt it's usually smaller, and in an alloy it also counts how the atoms share the space.", "Our own script averages the atoms' charges, and gives any maximum of the density on a bond between two like atoms of a non-metal or metalloid to those atoms.", "Electrons between the atoms, as in an electride, count as an atom's unless the density has a maximum there.", "The values leave out spin–orbit coupling."], "structure": {"cell": {"a": 7.552, "c": 3.935}, "sites": [["Y", "3j", 0.3103, 0.0689, 0], ["Mg", "3k", 0.0887, 0.6639, 0.5], ["Ir", "1b", 0, 0, 0.5], ["Cu", "1c", "1/3", "2/3", 0], ["Zn", "1f", "2/3", "1/3", 0.5]], "relaxed_in": "r²SCAN", "starting_structure": "a calculated one from the Open Quantum Materials Database"}, "values": {"mean_charges_e": {"Y": 1.53, "Mg": 1.29, "Ir": -3.35, "Cu": -2.94, "Zn": -2.15}, "mean_basin_volumes_Å3": {"Y": 17.6, "Mg": 8.7, "Ir": 40.4, "Cu": 39.0, "Zn": 36.2}}, "ground_state": {"method": "r²SCAN", "program": "our DFT code", "energy_above_hull_meV_per_atom": 0, "magnetic_order": "none"}, "run_times": {"this_property": ["Our DFT code, r²SCAN single point with Bader charges (9 atoms, 637 k-points): 35 s on 4 vCPUs (AMD EPYC)."]}}